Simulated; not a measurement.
{"formula": "Zr2Au2Zn15", "space_group": "R-3m", "property": "plasma frequency and Fermi velocity", "method": {"name": "r²SCAN", "program": "The DFT code and BoltzTraP2 26.3.1", "known_error": "In our tests on 28 metals, its plasma frequencies missed the measured ones by 13% in the median and were mostly too high, most of all in the magnets Fe and FeSn, at 1.7 and 2.6 times the measured."}, "notes": ["BoltzTraP2 interpolated the bands from 266 irreducible k-points. The sums over the Fermi surface are at 300 K, without spin–orbit coupling. The plasma frequency is Drude's, unscreened. All electrons are taken to have one mean free path λ, which isn't calculated. Correlations that make electrons heavier are left out."], "structure": {"cell": {"a": 8.785, "c": 12.848}, "sites": [["Zr", "6c", 0, 0, 0.3424], ["Au", "6c", 0, 0, 0.1115], ["Zn", "9d", 0.5, 0, 0.5], ["Zn", "18f", 0.3018, 0, 0], ["Zn", "18h", 0.1596, 0.8404, 0.4853]], "relaxed_in": "r²SCAN", "starting_structure": "a calculated one from the Alexandria database"}, "values": {"plasma_frequency_eV": 3.81, "rms_fermi_velocity_1e5_m_per_s": 5.78, "resistivity_times_mean_free_path_1e-16_ohm_m2": 20.6, "lowest_plasma_frequency_eV": 3.71, "highest_plasma_frequency_eV": 3.86, "resistivity_times_mean_free_path_along_best_axis_1e-16_ohm_m2": 19.8, "resistivity_times_mean_free_path_along_worst_axis_1e-16_ohm_m2": 22.5}, "ground_state": {"method": "r²SCAN", "program": "dft", "energy_above_hull_meV_per_atom": 3, "magnetic_order": "none"}, "notes_on_the_results": {"notes": ["The plasma frequency is 3.86 eV in the ab plane and 3.71 along c, with a root mean square of 3.81. On their own k-mesh, these sums have 0.25 states per eV and atom at the Fermi level.", "The resistivity times λ is 19.8 × 10⁻¹⁶ Ω m² in the ab plane and 22.5 along c, with a harmonic mean of 20.6."]}, "run_times": {"this_property": ["r²SCAN single point with band energies, 5 runs (19 atoms, 175 k-points): from 12 s (bands at 44 k-points) to 52 s (bands at 320 k-points) on 16 vCPUs (AMD EPYC), summing to 2.6 min.", "BoltzTraP2, band interpolation and Boltzmann transport, 3 runs (19 atoms, 6 bands): from 4 s (266 irreducible k-points) to 6 s (44 irreducible k-points) on 4 vCPUs (AMD EPYC), summing to 15 s.", "Together these used 43 vCPU-minutes."]}}